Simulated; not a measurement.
{"film": "amorphous In–Ga–Zn oxide (In:Ga:Zn = 3:1:1)", "defect": "an oxygen vacancy", "method": "Plane-wave PAW DFT in VASP 6.6.1, with the potentials In_d, Ga_d_GW, Zn, O and H, at 450 eV, in a periodic amorphous cell of about 72 metal atoms, made self-consistent at the one k-point (¼, ¼, ¼). Each run begins with a rough one in PBEsol, which in a charged cell gives a BRMIX warning, as it starts from neutral atoms. Every run is a single point at a structure that r²SCAN relaxed in our DFT code, in a cell that a learned potential had quenched. A defect's structure is a minimum from a search about one site. It needn't be the lowest there, nor its charge the stable one. The cell has one defect for about 100 O, and a uniform background cancels any charge. Its O are matched to the perfect film's by the least movement, which also names any vacant site, and a distance from the defect is from the nearest of that site and its H. r²SCAN and LAK are meta-GGAs, and HSE06 is a screened hybrid. A shift is a core electron's binding energy, as XPS sees it, less its element's mean in the perfect cell. An initial-state shift has no hole, and is that of the depth of r²SCAN's 1s level, for the metals too. A shift with the hole comes from the cost in total energy of taking an electron from one atom's O 1s, In 3d, Ga 2p or Zn 2p shell and out of the cell, while the valence electrons relax, without spin, and the atoms and the other core electrons are held. That cost less the 1s level's depth is set against its mean over eight O, or two atoms of that metal, drawn at random from the perfect cell, and the difference is added to the initial-state shift. A defect's cell is aligned with the perfect one on the levels of the half of the atoms that lie furthest from the defect. The atoms described are any hydroxyl's O, the nearest metal to any H on metal and, where electrons are trapped, the nearby metal or pair of metals whose spheres gain most s electrons in r²SCAN. Beside an H, those must also match the metals that hold the electrons in our DFT code. If that leaves no O or no metal, the most changed one is added, which is that within 4 Å whose 1s level the defect moves most, up or down. In, Ga and Zn count as bonded to O within 2.65, 2.35 and 2.5 Å, and to H within 2.45, 2.2 and 2.25, and H to O within 1.3.", "film's_making": "The film is modelled by 8 cubic, periodic and stoichiometric cells of 168 atoms, with no surface and no hydrogen of their own. A learned potential cooled each from a melt, at 10 K/ps from 1,900 to 700 K, at no pressure. r²SCAN relaxed the cells to zero pressure, though a cube keeps a shear stress of about 1 GPa, and aged them: it put a vacancy (neutral, and +2) or a proton at each O, or a hydride beside each metal atom, relaxed, undid that and relaxed again, and kept any form that was over 0.04 eV lower with no O–O or metal–metal bond. A wider search can still find lower ones. A sputtered or ALD film isn't made so, and its structure may differ.", "known_errors": "An initial-state shift can have the wrong sign beside a defect: in our first 450 or so defects, r²SCAN's hole added 0.4 to 1.0 eV at a hydroxyl, and took 0.3 to 1.0 eV from a metal with trapped electrons, 0.2 ± 0.1 from a hydride's metal and 0.1 ± 0.2 from an O beside a vacancy. Beside a charged defect that was alone, with no free carriers, the shifts would be roughly 0.2 eV higher for each positive charge and lower for each negative one, which can be 100% of them, and that isn't added. The few drawn atoms leave the zero of the shifts with a hole unsure by about 0.04 eV, or 8% of a shift of 0.5 eV. In five defects' cells, a cutoff of 600 eV or four k-points moved r²SCAN's shifts by at most 0.01 eV, or 2% of their mean size. Between gases, such shifts were within about 5% of those of PySCF with all electrons, though each metal had only two or three gases. No larger cell was tried, and no second code has repeated a film.", "lab_check": "Against hydroxyls' measured O 1s shifts in eight crystalline hydroxides and oxyhydroxides, r²SCAN's were 14% (0.16 eV) off on average, mostly too small, which passes our bar of 25%. LAK's and HSE06's were 12% off. In amorphous InGaZnO₄, ZnGa₂O₄ and ZnAl₂O₄, seven separations of O 1s from a metal's line, less the same in that metal's own oxide, were 92% (0.23 eV) off in r²SCAN, which misses that bar, though the sources themselves scatter by 0.1 to 0.3 eV. The shifts of metal–metal bonds in GaSe and InSe had the right sign and were 33% too small, but are too few for a test. No shift at a vacancy or a hydride was checked.", "series": "XPS shifts: oxygen vacancies in amorphous In–Ga–Zn oxide (In:Ga:Zn = 3:1:1)", "cell": {"name": "cell 2, site 160", "atoms_with_no_defect": "In42 Ga14 Zn14 O98", "side_Å": 12.91, "film's_density_g/cm³": 6.27}, "charge": "0", "metals_about_the_vacant_site_in_the_perfect_film": "In3", "atoms_within_4_Å_of_the_defect_or_described_below,_by_their_numbers_in_this_cell,_xyz_in_Å": "the vacant site: 0.00 0.00 0.00; In 31: -0.44 -1.73 -0.69; In 2: -0.81 0.46 1.67; In 14: 1.97 0.13 -0.37; O 137: 1.53 -1.81 -1.52; O 113: 0.59 -0.93 2.60; O 116: -1.99 2.02 0.61; O 90: 1.51 0.98 -2.37; O 111: -0.83 -1.12 -2.69; O 112: -2.25 -2.53 -0.01; O 145: 3.15 -0.11 1.42; O 100: 0.86 3.31 0.49; O 155: -3.05 0.28 -1.68; Ga 53: -1.75 0.40 -3.04; O 82: -2.16 -0.82 2.73; O 92: -0.51 1.90 3.22; In 11: 1.20 -0.85 -3.51; O 88: 3.24 2.07 -0.26", "atoms": [{"line": "O 1s of atom 113", "is": "the most changed O within 4 Å", "neighbours_(and_how_many_O_each_metal_has)": "In at 2.08 Å (6 O), In at 2.17 Å (5 O), In at 2.18 Å (4 O)", "from_the_defect_Å": 2.82, "in_the_perfect_film": "In at 2.06 Å (6 O), In at 2.15 Å (5 O), In at 2.19 Å (5 O)", "moved_from_there_Å": 0.08, "initial-state_shift_in_r²SCAN_eV": -0.21, "of_which_the_change_from_the_perfect_film_eV": 0.23, "shift_with_the_hole_eV": {"r²SCAN": -0.55, "LAK": -0.58, "HSE06": -0.56}}, {"line": "In 3d of atom 31", "is": "a metal with a share of the trapped electrons", "neighbours": "O at 2.10, 2.13, 2.14 and 2.22 Å; nearest metal In at 3.05 Å", "from_the_defect_Å": 1.91, "in_the_perfect_film": "O at 2.07, 2.07, 2.10, 2.11 and 2.16 Å; nearest metal In at 3.21 Å", "moved_from_there_Å": 0.19, "s_electrons_gained_in_r²SCAN": 0.07, "initial-state_shift_in_r²SCAN_eV": 0.71, "of_which_the_change_from_the_perfect_film_eV": 0.53, "shift_with_the_hole_eV": {"r²SCAN": 0.07, "LAK": 0.06, "HSE06": 0.06}}, {"line": "In 3d of atom 2", "is": "a metal with a share of the trapped electrons", "neighbours": "O at 2.13, 2.14, 2.18 and 2.22 Å; nearest metal In at 3.24 Å", "from_the_defect_Å": 1.91, "in_the_perfect_film": "O at 2.07, 2.10, 2.12, 2.19 and 2.22 Å; nearest metal Ga at 3.40 Å", "moved_from_there_Å": 0.16, "s_electrons_gained_in_r²SCAN": 0.06, "initial-state_shift_in_r²SCAN_eV": 0.63, "of_which_the_change_from_the_perfect_film_eV": 0.56, "shift_with_the_hole_eV": {"r²SCAN": 0.06, "LAK": 0.07, "HSE06": 0.05}}], "other_atoms_within_4_Å": {"columns": "the atom (and its neighbours), its distance from the defect in Å, its initial-state shift in r²SCAN, and the change in that from the perfect film, in eV", "rows": ["In 14 (5 O, was 6 O) 2.01 0.68 0.59", "O 137 (In4) 2.82 0.12 0.14", "O 116 (In3Ga) 2.89 0.38 0.14", "O 90 (In4) 2.98 0.45 0.19", "O 111 (In3Ga) 3.03 0.49 0.08", "O 112 (In2GaZn) 3.39 0.38 -0.05", "O 145 (In2GaZn) 3.46 0.15 0.13", "O 100 (In2Ga) 3.46 0.10 0.03", "O 155 (In2Ga2) 3.49 0.35 -0.01", "Ga 53 (4 O) 3.53 0.14 0.03", "O 82 (In3Ga) 3.58 0.27 -0.04", "O 92 (In2Ga) 3.77 0.20 -0.03", "In 11 (6 O) 3.81 0.04 0.06", "O 88 (In2GaZn) 3.86 0.21 -0.03"]}, "initial-state_shifts_in_r²SCAN_of_the_cell's_97_O": {"mean_change_from_the_perfect_film_of_the_12_within_4_Å_eV": 0.07, "greatest_eV": {"here": 0.87, "at_the_same_sites_in_the_perfect_film": 0.88}, "number_over_+0.8_eV": {"here": 1, "at_the_same_sites_in_the_perfect_film": 1}}, "mean_seconds_for_one_hole_on_16_vCPUs,_with_the_last_two_starting_from_r²SCAN's_orbitals": {"the start in PBEsol": 290, "r²SCAN": 487, "LAK": 669, "HSE06": 3287}, "run_times": ["r²SCAN ground state, with core levels and field gradients, in VASP, 2 runs (167 to 168 atoms): 664 to 733 s each on 16 vCPUs (AMD EPYC).", "single points with a core hole in r²SCAN, then LAK, then HSE06, in VASP, 3 runs (167 atoms): 4,457 to 4,915 s each on 16 vCPUs (AMD EPYC, Intel Xeon).", "LAK ground state, with core levels and field gradients, in VASP (167 atoms): 774 s on 16 vCPUs (Intel Xeon).", "HSE06 ground state, with core levels and field gradients, in VASP (167 atoms): 3,575 s on 16 vCPUs (AMD EPYC)."]}